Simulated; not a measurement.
{"formula": "C4H6O7Sr", "space_group": "P2_1", "property": "spin–orbit splittings at the band edges", "method": {"name": "r²SCAN with spin–orbit coupling", "program": "dft", "known_error": "In our tests on 11 semiconductors with no atom heavier than tellurium, r²SCAN's split-off energies were typically 5% under the measured ones (in Carrier and Wei, arXiv:cond-mat/0403409), while its gaps are usually too narrow, and its spin splittings have had only one test against measurement (Sakano et al., arXiv:1205.3005)."}, "notes": ["The bands, and so the gap, were made self-consistent with spin–orbit coupling, with no atom moved.", "Coordinates of k are in the reciprocal axes of the conventional cell.", "The remaining notes are on the crystal's structure and ground state.", "The gap in r²SCAN+rVV10 is typically 20 to 30% too narrow, by our tests."], "caution": "The crystal's structure or ground state is in some doubt; see the notes after the results.", "values": {"r²SCAN_gap_without_the_coupling_eV": 5.23, "r²SCAN_gap_with_the_coupling_eV": 5.23, "valence_top_at": "zone-boundary point k = (0, 0, 0.5)", "conduction_bottom_at": "zone-boundary point k = (0.5, 0, 0)", "valence_spin_splitting_meV": 0, "valence_spin_splitting_coefficient_α_eV_Å": "under 0.05", "conduction_spin_splitting_meV": 0, "conduction_spin_splitting_coefficient_α_eV_Å": "under 0.05"}, "structure": {"cell": {"a": 6.537, "b": 7.041, "c": 7.748, "beta": 98.17}, "sites": [["Sr", "2a", 0.1062, -0.0011, 0.105], ["H", "2a", 0.0925, 0.1452, 0.4608], ["H", "2a", 0.2144, 0.7451, 0.5362], ["H", "2a", 0.3578, 0.1602, 0.8221], ["H", "2a", 0.3786, 0.2106, 0.4096], ["H", "2a", 0.438, 0.5292, 0.4045], ["H", "2a", 0.5049, 0.0348, 0.9515], ["C", "2a", 0.1465, 0.4929, 0.2514], ["C", "2a", 0.2066, 0.5937, 0.5674], ["C", "2a", 0.2865, 0.4753, 0.4263], ["C", "2a", 0.3512, 0.5556, 0.7373], ["O", "2a", 0.0011, 0.5399, 0.5819], ["O", "2a", 0.0781, 0.344, 0.1744], ["O", "2a", 0.1106, 0.6571, 0.1895], ["O", "2a", 0.2788, 0.4987, 0.8693], ["O", "2a", 0.3043, 0.2867, 0.49], ["O", "2a", 0.3698, 0.0371, 0.8778], ["O", "2a", 0.4583, 0.0803, 0.2676]], "relaxed_in": "r²SCAN+rVV10", "starting_structure": "a measured one from the Crystallography Open Database"}, "ground_state": {"method": "r²SCAN+rVV10", "program": "dft", "energy_above_hull_meV_per_atom": 120, "magnetic_order": "none"}, "notes_on_the_results": {"notes": ["Without the coupling, neither edge is a threefold level that lies clear of the other bands, so no split-off energy is given.", "Spins at the valence edge: the band's two branches lie within 1 meV of each other. Near the zone-boundary point k = (0, 0, 0.5) they have no splitting that is linear in k, or one with a coefficient under 0.05 eV Å. The fit gives about 0.007, which is too small to be resolved here.", "Spins at the conduction edge: the band's two branches lie within 1 meV of each other. Near the zone-boundary point k = (0.5, 0, 0) they have no splitting that is linear in k, or one with a coefficient under 0.05 eV Å.", "The remaining notes are on the crystal's structure and ground state.", "Learned potentials relaxed some other structures of this formula and put them higher, and DFT didn't calculate them, so one may still be lower."]}, "run_times": {"this_property": ["r²SCAN single point (36 atoms, 36 k-points): 22 s on 4 vCPUs (AMD EPYC).", "r²SCAN single point (36 atoms, 120 k-points): 17 s on 16 vCPUs (AMD EPYC).", "r²SCAN single point with band energies, 3 runs (36 atoms, 36 k-points): from 12 s (bands at 20 k-points) to 21 s (bands at 74 k-points) on 16 vCPUs (AMD EPYC), summing to 50 s.", "r²SCAN+SOC single point with band energies (36 atoms, 36 k-points, with a search for the band edges over many further k-points): 2.5 min on 16 vCPUs (AMD EPYC).", "Together these used 59 vCPU-minutes."]}}